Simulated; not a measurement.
{"formula": "Ce4O4Br3Cl", "space_group": "Amm2", "property": "magnetic ground state among collinear orders", "method": {"name": "r²SCAN+rVV10", "program": "dft", "known_error": "On compounds of Ce, Yb and the actinides in our tests, it told rightly whether a magnet has a net moment or is an antiferromagnet in 29 of 41, and gave moments to 30 of 43 that have no magnetic order. Its competing phases and elements may have used any of our builds. Put on one zero, their energies agreed within 0.13 meV per atom in nine of ten, but about one magnetic run in fifty ended in another state."}, "notes": ["The moments are spins alone, and a site's is that within a sphere whose radius is about 0.4 of its atom's shortest bond.", "A label such as Ce1 counts that element's sites, in the structure's order.", "r²SCAN leaves the 4f electron of trivalent Ce at the Fermi level, which can make an insulator a metal. A partly filled 4f shell has several states in r²SCAN, and a calculation can end in one that is up to 0.1 eV per atom above the lowest.", "Beside the open 4f shell of trivalent Ce, Eu or Yb, the gap in r²SCAN+rVV10 usually opens at the 4f levels, and was 4 to 8 times too narrow in our tests on five oxides.", "The moment on Ce is the spin alone, without the orbital moment, which opposes the spin and is usually larger."], "caution": "Some of these results are doubtful; see the notes after them.", "values": {"magnetic_order": "ferromagnetic", "kind_of_order_is_decided_in_this_method": false, "net_moment_μB_per_formula_unit": 4.0, "magnetisation_T": 0.19, "site_moments_μB": {"Ce1": 0.94, "Ce2": 0.93, "Ce3": 0.94}, "list_of_orders": [{"order": "spins opposed in all of the Ce1–Ce3 pairs at 3.74 Å, all of the Ce2–Ce3 pairs at 3.74 Å, none of the Ce3–Ce3 pairs at 4.02 Å, all of the Ce2–Ce3 pairs at 5.67 Å and none of the Ce3–Ce3 pairs at 5.73 Å", "energy_meV_per_magnetic_atom": -36}, {"order": "spins opposed in none of the Ce1–Ce3 pairs at 3.74 Å, none of the Ce2–Ce3 pairs at 3.74 Å, none of the Ce3–Ce3 pairs at 4.02 Å, all of the Ce2–Ce3 pairs at 5.67 Å and none of the Ce3–Ce3 pairs at 5.73 Å", "energy_meV_per_magnetic_atom": -36}, {"order": "spins opposed in half of the Ce1–Ce3 pairs at 3.74 Å, half of the Ce2–Ce3 pairs at 3.74 Å, all of the Ce3–Ce3 pairs at 4.02 Å, half of the Ce2–Ce3 pairs at 5.67 Å and all of the Ce3–Ce3 pairs at 5.73 Å", "energy_meV_per_magnetic_atom": -36}, {"order": "parallel spins", "energy_meV_per_magnetic_atom": 0}]}, "structure": {"cell": {"a": 4.084, "b": 8.156, "c": 14.548}, "sites": [["Ce", "2a", 0, 0, 0], ["Ce", "2a", 0, 0, 0.4961], ["Ce", "4e", 0.5, 0.2463, 0.6615], ["O", "2b", 0.5, 0, 0.0816], ["O", "2b", 0.5, 0, 0.5756], ["O", "4d", 0, 0.2482, 0.5795], ["Br", "2a", 0, 0, 0.2619], ["Br", "4e", 0.5, 0.2414, 0.8947], ["Cl", "2a", 0, 0, 0.7514]], "relaxed_in": "r²SCAN+rVV10", "starting_structure": "a guess, made by putting other elements into another crystal's structure, and relaxing or resizing it with learned potentials"}, "ground_state": {"method": "r²SCAN+rVV10", "program": "dft", "energy_above_hull_meV_per_atom": 4}, "notes_on_the_results": {"notes": ["By their coarse meshes of k-points, the list's energies can be several meV off.", "The crystal's strongest bonds, judged by their lengths, formed layers before its relaxation, and now form a three-dimensional network.", "The magnetic order is undecided, since the runs disagree on how the lowest states rank. One of them has opposed spins and no net moment, and the values are for another.", "This is the lowest state found from 30 collinear starts. The list's distances and energies, per Ce, are from rougher runs with fewer k-points, on the structure relaxed from parallel spins. With the two compared states relaxed and with the full k-points, the lowest of them no longer lies lower. The list leaves out further states, from −35 up.", "The rougher runs and the final ones disagree by far more than their k-points explain, so they probably reached different fillings of the orbitals. So the differences from parallel spins in the list aren't couplings of the spins, and the order is in doubt."]}}